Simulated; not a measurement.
{"formula": "LiGdF4", "space_group": "I4_1/a", "property": "the electronic permittivity and Born charges in a chosen functional, on the same structure", "method": {"name": "the electrons' response, starting from the crystal as relaxed in r²SCAN", "program": "our DFT code", "settings": {"functional": "hse06"}, "run_in": "HSE06", "as_run": ["Our DFT code calculated the response to a field by perturbation theory in HSE06, on the structure from r²SCAN, in its magnetic order."], "by_quantity": ["birefringence: HSE06, on the structure from r²SCAN, of the electrons alone, at long wavelengths; in size", "electronic permittivity: HSE06, on the structure from r²SCAN", "refractive index: HSE06, on the structure from r²SCAN, of the electrons alone, at long wavelengths"], "in_general": "Perturbation theory in the chosen functional, with no U, gives the electrons' response to a uniform field, with local fields and exchange and correlation. The structure and magnetic order stay the ground state's, so a difference between functionals is the electrons' alone. Against about 20 crystals' measurements, the mean permittivity in PBEsol was typically 10% high, in r²SCAN 4% high and in HSE06 2% off, more at narrow gaps. Our DFT code, or in a repeat VASP, gives the permittivity and the Born charges, and our own scripts impose the crystal's symmetry and the charges' sum rule, and take square roots for the indices."}, "values": {"electronic_permittivity_in_HSE06": 2.23, "refractive_index_in_HSE06": 1.493, "birefringence_in_HSE06": 0.034}, "structure": {"origin_choice": 2, "cell": {"a": 5.208, "c": 10.959}, "sites": [["Li", "4a", 0, 0.25, 0.125], ["Gd", "4b", 0, 0.25, 0.625], ["F", "16f", 0.1603, 0.0284, 0.7946]], "relaxed_in": "r²SCAN", "starting_structure": "a calculated one, made by putting other elements into a structure from the Materials Project or the Crystallography Open Database and relaxing it with the learned potential PET-OMat"}, "notes_on_the_results": {"notes": ["Our DFT code calculated the response to a field by perturbation theory in HSE06, on the structure from r²SCAN, in its magnetic order.", "Electronic permittivity ε∞, with the ions held: 2.20 in the plane of a and b and 2.30 along c, with a mean of 2.23. Well below the gap and above the vibrations, the mean gives a refractive index of 1.493, and the birefringence is 0.034, with the higher index for a field along c.", "Born charges in e, as means over directions: Li +1.11, Gd +3.65, F −1.19 (principal values −1.63, −1.19 and −0.74)."]}, "run_times": {"this_calculation": ["Our DFT code, HSE06 single point (12 atoms, 16 k-points, spin-polarised): 10 s on 16 vCPUs (AMD EPYC).", "Our DFT code, HSE06 DFPT permittivity and Born charges with their ground state (12 atoms, 16 k-points, spin-polarised): 1.9 min on 16 vCPUs (AMD EPYC).", "Together these used 33 vCPU-minutes."]}}